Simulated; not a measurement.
{"formula": "K6Ti2O7", "space_group": "P2_1/c", "property": "Bader charges", "method": {"name": "r²SCAN, with Bader's analysis of the density", "program": "our DFT code", "known_error": "In our tests on over 100 crystals, our DFT code's and VASP's mean charges of an element differed by 0.01 e in the median, and by about 0.3 e at most, in perchlorates, where our DFT code's match a calculation with all the electrons."}, "notes": ["A Bader charge is not an oxidation state: in a salt it's usually smaller, and in an alloy it also counts how the atoms share the space.", "Our own script averages the atoms' charges, and gives any maximum of the density on a bond between two like atoms of a non-metal or metalloid to those atoms.", "The remaining notes are on the crystal's structure and ground state.", "In a wide-gap oxide of Ti, V, Nb, Ta, Mo or W, the gap in r²SCAN is typically 0 to 15% below the measured edge of absorption, by our tests."], "values": {"mean_charges_e": {"K": 0.83, "Ti": 2.14, "O": -1.33}, "mean_basin_volumes_Å3": {"K": 20.8, "Ti": 8.4, "O": 20.0}}, "structure": {"cell": {"a": 6.552, "b": 9.267, "c": 11.287, "beta": 123.36}, "sites": [["K", "4e", 0.09, 0.2047, 0.2187], ["K", "4e", 0.2948, 0.526, 0.0455], ["K", "4e", 0.4428, 0.1562, 0.067], ["Ti", "4e", 0.1914, 0.6447, 0.6337], ["O", "2a", 0, 0, 0], ["O", "4e", 0.0013, 0.1986, 0.4275], ["O", "4e", 0.2618, 0.5969, 0.8065], ["O", "4e", 0.4655, 0.6745, 0.6356]], "relaxed_in": "r²SCAN", "starting_structure": "a calculated one from the Materials Project"}, "ground_state": {"method": "r²SCAN", "program": "our DFT code", "energy_above_hull_meV_per_atom": 3, "magnetic_order": "none"}, "notes_on_the_results": {"notes": ["The remaining notes are on the crystal's structure and ground state.", "The crystal's relaxation began in space group Pc with 30 atoms in the primitive cell, and ended within 0.03 Å of the higher symmetry of space group P2_1/c."]}, "run_times": {"this_property": ["Our DFT code, r²SCAN single point with Bader charges (30 atoms, 72 k-points): 34 s on 16 vCPUs (AMD EPYC)."]}}